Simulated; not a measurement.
{"formula": "FeSi", "space_group": "P2_13", "property": "the electronic and static permittivities, Born charges and optical vibrations at Γ", "method": {"name": "the dielectric response, starting from the crystal as relaxed in PBE+D3", "program": "our DFT code", "as_run": ["Our DFT code calculated the response to a field and the vibrations at Γ by perturbation theory in PBE+D3, for the relaxed crystal. The k-mesh may be coarse for the vibrations. It wasn't refined further, since a small error in their forces would change the static permittivity by under 4%."], "in_general": "Perturbation theory gives the electronic permittivity and, except in most magnets, the Born charges. Where it can't take the ground state's functional, another stands in. Harmonic vibrations give the ions' part. Against measurements, r²SCAN's electronic permittivity was typically 5% off (HSE06's 2%), at worst 31% high or 66% low, and the top frequency 3%. Across 120 crystals, r²SCAN's static permittivity was typically 4% off below 20, and 21% above. Our DFT code gives the electrons' response and force constants. A repeat uses VASP. Our own scripts take slopes where runs give only forces or Berry phases, impose symmetry and sum rules, find the modes, and apply Gonze and Lee's formulas.", "caveats": ["In our tests r²SCAN's ε∞ was 7% above measurement in GaAs, but 29% in Cu₂O, whose band edge has d states."]}, "caution": "Some of these results are doubtful; see the notes after them.", "structure": {"cell": {"a": 4.401}, "sites": [["Fe", "4a", 0.1126, 0.1126, 0.1126], ["Si", "4a", 0.4087, 0.4087, 0.4087]], "relaxed_in": "PBE+D3", "starting_structure": "a calculated one from the Materials Project"}, "values": {"electronic_permittivity": null, "static_permittivity": null, "refractive_index": null, "birefringence": null, "lowest_optical_vibration_at_Γ_in_cm⁻¹": null, "highest_vibration_at_Γ_without_the_longitudinal_shift_in_cm⁻¹": null, "highest_vibration_at_Γ_with_the_longitudinal_shift_in_cm⁻¹": null}, "notes_on_the_results": {"notes": ["Our DFT code calculated the response to a field and the vibrations at Γ by perturbation theory in PBE+D3, for the relaxed crystal. The k-mesh may be coarse for the vibrations. It wasn't refined further, since a small error in their forces would change the static permittivity by under 4%.", "This tool's values are printed only as calculated, and are too unsure to count as results. In PBE+D3 the least direct gap is only 0.18 eV, which is under the limit that we set for relying on the response to a field.", "Electronic permittivity ε∞, with the ions held: 75.38. Well below the gap and above the vibrations, the mean gives a refractive index of 8.682. In PBE+D3, whose gaps are usually too narrow, the least direct gap is only 0.18 eV, so the index and the figures that follow from it may be too large. In our tests r²SCAN's ε∞ was 7% above measurement in GaAs, but 29% in Cu₂O, whose band edge has d states.", "Born charges in e, as means over directions: Fe −4.38 (principal values −4.61, −4.61 and −3.90), Si +4.38.", "Static permittivity, with the ions free and the cell held: 95.0. Of the 19.6 that the ions add to the mean, 9.09 comes from the vibration at 358 cm⁻¹ (kinetic energy 51% Si and 49% Fe), 5.86 from that at 242 cm⁻¹ (66% Fe and 34% Si) and 2.57 from that at 485 cm⁻¹ (81% Si and 19% Fe). The polar vibrations' mean frequency, weighted by what each adds and taken over inverse squares, is 316 cm⁻¹.", "Optical vibrations at Γ, without the longitudinal shift, in cm⁻¹: 217 (×2), 242* (×3), 253, 309* (×3), 358* (×3), 358 (×2), 382* (×3), 419, 485* (×3). Those marked * are infrared-active. The lowest one's kinetic energy is 57% Fe and 43% Si, and the highest one's 81% Si and 19% Fe. With the field that a long polar wave brings, the highest frequency in any direction is 496 cm⁻¹."], "on_the_method": {"caveats": ["This tool's values are printed only as calculated, and are too unsure to count as results.", "In PBE+D3, whose gaps are usually too narrow, the least direct gap is only 0.18 eV, so the index and the figures that follow from it may be too large."]}}, "run_times": {"this_calculation": ["Our DFT code, PBE+D3 DFPT Γ-point phonons, permittivity and Born charges with their ground state (8 atoms, 432 k-points, 1,600-point k-mesh for the field's response in a reduced basis): 5.0 min on 16 vCPUs (Intel Xeon)."]}}